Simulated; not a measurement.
{"formula": "Ba2In2O5", "space_group": "Pmm2", "property": "orbital make-up of the electronic states", "method": {"name": "r²SCAN, with Löwdin's projections of the states", "program": "our DFT code", "known_error": "In our tests on 61 crystals, our DFT code and VASP agreed within 0.05 eV on a centre and 1 point on a share nine times in ten, but another choice of orbitals often changes a share by 10 to 60% of itself, and typically moves a centre by 0.1 eV, or by 0.3 for an early metal's d and 0.7 for a metal's p."}, "notes": ["Our DFT code projects the states on free atoms' orbitals, made orthogonal by Löwdin's method, and our own script averages over energy, so counts and shares are approximate.", "A shell's centre is the mean energy of the middle 80% of its filled states, over all its element's atoms, and its marks are the means around their 10% and 90% points. Its count includes its share of the bonds, so a formally empty shell has one too.", "What a shell has below the lowest energy that is counted, as in the 2s bands of N, O and F, is left out, so its count can be short.", "Energies are from the valence-band top, and states are counted down to −12 eV, or −17 for Ba 5p and In 5s. A shell may have gaps between its marks, so its centre is a mean and needn't be a level. Weight in a distant band can pull a mark far out, and the centre too.", "The shares of the highest filled and the lowest empty state are means over any states that are degenerate with them. Those within 0.3 eV can differ, since a flatter band nearby can outweigh that state.", "The empty d shell of Ba is projected on for the shares, and not for the counts.", "The d shell of Ba is wide enough to take in part of the neighbours' states, so its weight in the filled states can be too high.", "These states are calculated without spin–orbit coupling, which would split Ba 5p and In 5p.", "The remaining notes are on the crystal's structure and ground state.", "The gap of an oxide of Zn, Cd, In or tetravalent Sn in r²SCAN is often half the real one."], "caution": "Some of these results are doubtful; see the notes after them.", "values": {"filled_shells": {"Ba 5p": {"electrons_per_atom": 5.9, "centre_eV": -11.18, "lower_mark_eV": -11.6, "upper_mark_eV": -10.5}, "In 5s": {"electrons_per_atom": 0.6, "centre_eV": -5.29, "lower_mark_eV": -7.1, "upper_mark_eV": -3.2}, "In 5p": {"electrons_per_atom": 0.8, "centre_eV": -3.12, "lower_mark_eV": -6.6, "upper_mark_eV": -1.6}, "O 2p": {"electrons_per_atom": 5.1, "centre_eV": -1.86, "lower_mark_eV": -4.2, "upper_mark_eV": -0.8}}, "shares_within_0.3_eV_of_the_valence_band_top_percent": {"O 2p": 91, "In 5p": 1, "the rest": 8}, "shares_within_0.3_eV_of_the_conduction_band_bottom_percent": {"In 5s": 33, "O 2p": 16, "Ba 5d": 4, "In 5p": 4, "the rest": 43}, "shares_of_the_highest_filled_state_percent": {"O 2p": 92, "the rest": 8}, "shares_of_the_lowest_empty_state_percent": {"In 5s": 35, "O 2p": 9, "Ba 5d": 4, "In 5p": 3, "the rest": 49}}, "structure": {"cell": {"a": 4.048, "b": 8.571, "c": 8.599}, "sites": [["Ba", "2g", 0, 0.2536, 0], ["Ba", "2g", 0, 0.2554, 0.4667], ["In", "1c", 0.5, 0, 0.2194], ["In", "1c", 0.5, 0, 0.7371], ["In", "1d", 0.5, 0.5, 0.2316], ["In", "1d", 0.5, 0.5, 0.727], ["O", "1a", 0, 0, 0.2854], ["O", "1a", 0, 0, 0.6585], ["O", "1b", 0, 0.5, 0.2115], ["O", "1c", 0.5, 0, 0.9774], ["O", "1d", 0.5, 0.5, 0.4883], ["O", "1d", 0.5, 0.5, 0.9646], ["O", "2h", 0.5, 0.2455, 0.2375], ["O", "2h", 0.5, 0.2547, 0.7204]], "relaxed_in": "r²SCAN", "starting_structure": "a calculated one from the Materials Project"}, "ground_state": {"method": "r²SCAN", "program": "our DFT code", "energy_above_hull_meV_per_atom": 70, "magnetic_order": "none"}, "notes_on_the_results": {"notes": ["The highest energy at which Ba 5p holds most of the states is −10.73 eV, and the next band begins 4.00 eV above that.", "The rest of the states lies in shells that aren't named, such as most elements' outer s, or in no orbital, as between the atoms. At the conduction-band bottom it is so large that the named shells are a poor description. Most metals' empty p shells aren't projected on, so their neighbours' counts and shares take in part of that weight.", "The remaining notes are on the crystal's structure and ground state.", "The crystal's relaxation began in space group Aem2 with 36 atoms in the primitive cell, and ended within 0.03 Å of the higher symmetry of space group Pmm2.", "Another structure of this formula, one from the Materials Project in space group Ima2, lies 69 meV per atom below the crystal."]}, "run_times": {"this_property": ["Our DFT code, r²SCAN single point with density of states, 2 runs (18 atoms, 112 k-points, 686-point k-mesh for the density of states): 51 to 54 s each on 16 vCPUs (AMD EPYC).", "Of these, the runs added for the analysis of the shells (methods run: r²SCAN) used 14 vCPU-minutes.", "Of these, the runs added for the analysis of the band edges (methods run: r²SCAN) used 14 vCPU-minutes.", "A calculation may also rest on runs that weren't added for it."]}}